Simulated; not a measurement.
{"formula": "TaPtGa", "space_group": "F-43m", "property": "lattice thermal conductivity", "of": {"temperature_K": 600}, "method": {"name": "the phonons' Boltzmann equation with three-phonon, four-phonon and isotope scattering, and wave-like tunnelling between branches, on forces from r²SCAN", "program": "The DFT code, phono3py 4.13 and FourPhonon 1.3, with our own scripts for the force constants", "known_error": "In our test of r²SCAN near 300 K on 44 crystals that are bonded in three dimensions, it lay typically 13% above single crystals' measured values and 50% above polycrystals', and one in ten was off by a factor of 2."}, "notes": ["The conductivity is a mean over directions, for the perfect lattice as it is at 0 K, whether or not that survives to this temperature.", "The force constants were fitted to the forces in 78 randomly displaced supercells, with Born charges found by perturbation theory with r²SCAN.", "The strongest bonds set the cubic forces' share, which says little of a loosely held atom.", "The carriers' medians are weighted by the heat that each mode carries, and that of the free path needn't be the product of the other two. These medians follow whichever modes still carry the heat, so more scattering can raise them.", "Branches are counted from the lowest at each wavevector.", "The phonons' mesh has 4,913 wavevectors, and a listed mode's share of the heat is that of all its equivalent wavevectors together. The modes nearest Γ also stand for the longer waves that the mesh misses, so their shares, and those of the lowest frequencies, depend on the mesh.", "Tunnelling between branches is in the conductivity, and is left out of the shares of the heat and of the medians.", "The grains' walls are taken to scatter every phonon.", "The crystal is taken as perfectly ordered, and any mixing of its elements on one kind of site, as in a solid solution, would usually lower the conductivity, and greatly if their masses differ widely.", "Wavevectors q are in the reciprocal axes of the conventional cell.", "The values leave out spin–orbit coupling.", "The remaining notes are on the crystal's structure and ground state.", "In an intermetallic compound, boride, carbide or silicide of a transition metal, the gap in r²SCAN can be too wide as well as too narrow.", "With spin–orbit coupling a gap in r²SCAN is usually too narrow, so it needn't be nearer the real one than the gap without."], "values": {"conductivity_W_per_m_K": 14, "isotopically_pure_conductivity_W_per_m_K": 14, "conductivity_in_100_nm_grains_W_per_m_K": 8.7, "frequency_below_which_heat_is_carried_in_100_nm_grains_cm-1": {"50%": 88, "90%": 150}, "percent_of_heat_by_the_lowest_three_branches_in_100_nm_grains": 87, "lattice_thermal_diffusivity_mm2_per_s": 6.2, "isochoric_heat_capacity_MJ_per_m3_K": 2.25, "heat_carriers": {"median_free_path_nm": 39, "median_speed_km_per_s": 2.2, "median_lifetime_ps": 14, "percent_of_heat_capacity_that_carries_half_the_heat": 2.9}, "frequency_below_which_heat_is_carried_cm-1": {"50%": 74, "90%": 140}, "percent_of_heat_by_frequency_cm-1": {"0 to 20": 9, "20 to 40": 16, "40 to 60": 14, "60 to 80": 15, "80 to 100": 19, "100 to 120": 11, "120 to 140": 6, "140 to 160": 6, "over 160": 4}, "percent_of_heat_by_branch": {"1": 31, "2": 27, "3": 33, "4": 3, "5": 3, "6": 2, "7 to 9": 1}, "modes_that_carry_the_most_heat": [{"branch": 3, "at": "q = (1/17, 1/17, 1/17)", "equivalent_wavevectors": 8, "frequency_cm-1": 28, "speed_km_per_s": 4.9, "lifetime_ps": 96, "percent_of_heat": 3.7}, {"branch": 1, "at": "q = (2/17, 2/17, 0)", "equivalent_wavevectors": 12, "frequency_cm-1": 18, "speed_km_per_s": 1.9, "lifetime_ps": 350, "percent_of_heat": 2.5}, {"branch": 3, "at": "q = (3/17, 1/17, 1/17)", "equivalent_wavevectors": 24, "frequency_cm-1": 50, "speed_km_per_s": 4.5, "lifetime_ps": 33, "percent_of_heat": 2.4}, {"branch": 3, "at": "q = (2/17, 0, 0)", "equivalent_wavevectors": 6, "frequency_cm-1": 28, "speed_km_per_s": 4.3, "lifetime_ps": 110, "percent_of_heat": 2.3}, {"branch": 2, "at": "q = (1/17, 1/17, 1/17)", "equivalent_wavevectors": 8, "frequency_cm-1": 13, "speed_km_per_s": 2.2, "lifetime_ps": 280, "percent_of_heat": 2.3}, {"branch": 1, "at": "q = (1/17, 1/17, 1/17)", "equivalent_wavevectors": 8, "frequency_cm-1": 13, "speed_km_per_s": 2.2, "lifetime_ps": 280, "percent_of_heat": 2.3}, {"branch": 1, "at": "q = (3/17, 1/17, 1/17)", "equivalent_wavevectors": 24, "frequency_cm-1": 25, "speed_km_per_s": 2.5, "lifetime_ps": 78, "percent_of_heat": 1.7}, {"branch": 3, "at": "q = (2/17, 2/17, 0)", "equivalent_wavevectors": 12, "frequency_cm-1": 44, "speed_km_per_s": 4.6, "lifetime_ps": 43, "percent_of_heat": 1.7}], "heat_capacity_weighted_anharmonic_linewidth_percent_of_frequency": 0.63, "cubic_forces_at_classical_thermal_displacements_percent_of_harmonic": 18, "four_phonon_percent_of_heat_carrying_phonons_scattering": 8, "tunnelling_percent_of_conductivity": 1}, "structure": {"cell": {"a": 6.018}, "sites": [["Ta", "4a", 0, 0, 0], ["Pt", "4c", 0.25, 0.25, 0.25], ["Ga", "4b", 0.5, 0.5, 0.5]], "relaxed_in": "r²SCAN", "starting_structure": "a calculated one from the Open Quantum Materials Database"}, "ground_state": {"method": "r²SCAN", "program": "dft", "energy_above_hull_meV_per_atom": 0, "magnetic_order": "none"}, "notes_on_the_results": {"notes": ["The conductivity would be 12% higher without four-phonon scattering, and 1% lower in the relaxation-time approximation.", "Our own correction for the longest sound waves, which phono3py's mesh samples poorly, gives 7% of the conductivity.", "By the fitted force constants, the lowest optical mode at Γ is 172 cm⁻¹, with 53% of its kinetic energy on Ta, 35% on Ga and 12% on Pt; and the lowest mode of the waves that double the cell, at L, is 83 cm⁻¹, moving the atoms mostly across the wavevector, with 55% of its kinetic energy on Pt and 36% on Ta. A mode can be low because its atoms are heavy, so these shares needn't show which atom is held most loosely.", "A separate calculation of its harmonic spectrum, by frozen waves, found no imaginary mode at its own wavevectors."]}, "run_times": {"this_property": ["Drawing of randomly displaced supercells: 1 s on 4 vCPUs (AMD EPYC).", "r²SCAN single point, 76 runs: from 11 s (18 atoms, 18 k-points) to 39 s (30 atoms, 16 k-points) on 4 vCPUs (AMD EPYC), summing to 28 min.", "r²SCAN single point, 6 runs (30 atoms): from 9 s (18 k-points) to 24 s (48 k-points) on 16 vCPUs (AMD EPYC), summing to 1.7 min.", "r²SCAN DFPT permittivity and Born charges with their ground state (3 atoms, 432 k-points, 1,024-point k-mesh for the density and further k-points of its own for the field's response): 20 s on 4 vCPUs (AMD EPYC).", "phono3py and FourPhonon, phonon Boltzmann transport with three-phonon scattering and randomly sampled four-phonon processes, after a fit of force constants to given forces (3 atoms, 4,913 three-phonon q-points): 70 s on 16 vCPUs (Intel Xeon).", "Together these used 2.7 vCPU-hours."]}}